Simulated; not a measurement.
{"formula": "MnP2O7", "space_group": "P2_1/c", "property": "magnetic ground state among collinear orders", "method": {"name": "r²SCAN+U (U = 1.7 eV on Mn)", "program": "dft", "known_error": "On oxides and halides with a U in our tests, it told rightly whether a magnet has a net moment or is an antiferromagnet in 158 of 184, missed measured ordered moments by 0.3 μB on average, and gave an order to 10 of 11 that really have none. Its competing phases and elements may have used any of our builds. Put on one zero, their energies agreed within 0.13 meV per atom in nine of ten, but about one magnetic run in fifty ended in another state."}, "notes": ["The moments are spins alone, and a site's is that within a sphere whose radius is about 0.4 of its atom's shortest bond.", "In our tests on oxides, the gap in r²SCAN with a U missed measured ones by 0.5 eV on average, and was about as often too wide as too narrow."], "caution": "Some of these results are doubtful; see the notes after them.", "structure": {"cell": {"a": 7.067, "b": 7.854, "c": 9.103, "beta": 110.17}, "sites": [["Mn", "4e", 0.231, 0.0044, 0.2534], ["P", "4e", 0.1743, 0.6983, 0.4459], ["P", "4e", 0.4222, 0.2395, 0.5552], ["O", "4e", 0.0378, 0.5772, 0.3274], ["O", "4e", 0.1488, 0.6139, 0.9006], ["O", "4e", 0.1692, 0.682, 0.6113], ["O", "4e", 0.2892, 0.1414, 0.1062], ["O", "4e", 0.3041, 0.1918, 0.3871], ["O", "4e", 0.3922, 0.646, 0.4456], ["O", "4e", 0.4962, 0.5862, 0.8384]], "relaxed_in": "r²SCAN+U (U = 1.7 eV on Mn)", "starting_structure": "a calculated one from the Materials Project"}, "values": {"magnetic_order": "antiferromagnetic", "kind_of_order_is_decided_in_this_method": true, "net_moment_μB_per_formula_unit": 0.0, "site_moments_μB": {"Mn": [2.55, -2.55]}, "list_of_orders": [{"order": "spins opposed in none of the Mn–Mn pairs at 4.64 Å, all at 4.78 Å and all at 5.09 Å", "energy_meV_per_magnetic_atom": -3.7}, {"order": "spins opposed in all of the Mn–Mn pairs at 4.64 Å, none at 4.78 Å and all at 5.09 Å", "energy_meV_per_magnetic_atom": -3.7}, {"order": "the ground state's order (spins opposed in all of the Mn–Mn pairs at 4.64 Å, all at 4.78 Å and none at 5.09 Å)", "energy_meV_per_magnetic_atom": -3.4}, {"order": "spins opposed in all of the Mn–Mn pairs at 4.64 Å, all at 4.78 Å and all at 5.09 Å", "energy_meV_per_magnetic_atom": -3.3}, {"order": "parallel spins", "energy_meV_per_magnetic_atom": 0}]}, "ground_state": {"method": "r²SCAN+U", "program": "dft", "energy_above_hull_meV_per_atom": 14}, "notes_on_the_results": {"notes": ["By their coarse meshes of k-points, the list's energies can be several meV off.", "The crystal lies 14 meV per atom above another structure of this formula, one from the Materials Project in space group P-1.", "Spins are opposed in all of the Mn–Mn pairs at 4.64 Å and in all at 4.78 Å. The spins form alternating (001) layers, 4.3 Å apart.", "No state is clearly lower than this one, of those found from 14 collinear starts. The list's distances and energies, per Mn, are from rougher runs with fewer k-points, on the structure relaxed from parallel spins. With the full k-points, and relaxed only where that promised a gain, this state lies 3.4 meV per Mn below parallel spins. Relaxing this order promised next to no gain, so its structure is the one to which the parallel start relaxed. In rougher runs, whose k-points may differ, another magnetic order lies only 0.3 meV per Mn below the one that is given, and has a gap in r²SCAN+U that is about 0.5 eV narrower. The list leaves out further states, from −3.3 up."]}}